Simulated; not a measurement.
{"step": "Si–H → bare Si + H in a nearby bond, in a cell of charge +1", "site": "a dangling bond on Si, backed by two Si and one O", "place": "0.6 Å into the Si from interface 1, the upper (001) face of Si under Al₂O₃", "stack": "Al₂O₃ on Si(001)", "series": ["H that leaves one passivated site, to end in a nearby bond (at H114, a dangling bond on Si, backed by two Si and one O) in a stack of Al₂O₃ on Si(001), by the charge", "the step X–H → bare X + H in a nearby bond, in a cell of charge +1 (X is the site's own atom), at the dangling bonds in a stack of Al₂O₃ on Si(001)"], "model": "The clean cell has 255 atoms and is 10.9 × 10.9 Å in the plane. It repeats 17 Å of Si and 15 Å of amorphous Al₂O₃, with no vacuum. The cell is a periodic stack of 17 Å of Si(001), at its own r²SCAN lattice in the plane, and 15 Å of amorphous Al₂O₃, of about 3.2 g/cm³. The channel's two faces have 24 Si–O and 4 Si–H bonds, and 2 Si–Si between their own atoms. The film has just enough oxygen to close every shell. The learned potentials NEP89 and PET-MAD melted the film and cooled it over about 110 ps, with restraints that kept the faces' chosen bonds, the layers and a small dipole, and kept it from crystallising. It was chosen from several such quenches for a clean gap and a weak field in the channel, in r²SCAN. r²SCAN made and undid 12 defects in it, to let it settle, and relaxed its atoms and its period. A real interface has many local structures, and this is only one model. The disorder of so small a cell leaves a built-in field of about 0.7 V/nm in the film, in HSE06, which shifts its levels with depth.", "method": "Plane-wave PAW DFT in our DFT code, with waves that fade out about a cutoff of 510 eV and end at 561, the one k-point (¼, ¼, ¼) and 0.01 eV of Gaussian smearing. A model of springs sketched routes for this step, with its possible partners and the sides from which they meet. A learned potential followed those, and proposed 4 routes. The meta-GGA r²SCAN took a single point at each one's top, and relaxed the ends of each, with all atoms free in a fixed lattice. It ran a climbing-image nudged elastic band of five inner images on 3 of them, and the one with about the lowest top is given, with a preference for the named bonds and for low ends. The screened hybrid HSE06 then relaxed that route's ends and band again. The values in the double range-separated hybrid HISS are single points on HSE06's structures. A charge's periodic images are removed by this study's own solution of Komsa and Pasquarello's model for layered dielectrics. A band edge is the bulk's in the same functional, lined up by the potential in its layer. Every functional's start, top and end were solved with a search for lower electronic states. This is one step at one site of one model, and another mechanism can be lower. The energies have no vibrations, tunnelling or temperature.", "known_errors": "Against 10 measured activation energies of H₂'s reaction with dangling bonds and of the H's loss, with zero-point terms, HSE06 was 0.35 eV off on average (16% of their size). That missed our marks, but beat predicting no change between like cases. The others' mean misses were: HISS 0.36 eV (17%), r²SCAN 0.39 eV (18%). At the Si and Ge of a channel, its barriers counted from H₂ in the gas were on average 0.33 eV too low (21%), and its energies to free an H atom 0.48 eV too high (18%). Some of the measured barriers count from H₂ dissolved in the oxide, which could move that first error by 0.1 eV (6%) either way. Those are all in Si, SiGe, SiC or SiO₂, and no other material's, passivant's or step's energy was checked. This stack's HSE06 barrier for holes from Si into amorphous Al₂O₃, as a mean over its interfaces, is 0.44 eV (14%) under the median of 4 laboratories' measurements, which span 0.8 eV. This stack's HSE06 barrier for electrons from the valence edge of Si into amorphous Al₂O₃, as a mean over its interfaces, is 0.74 eV (22%) under the median of 2 laboratories' measurements. In 162 cases drawn at random, a wider search from another seed found a top over 0.1 eV lower in r²SCAN for 11, by up to 1.05 eV (65% of its barrier). In 124 cases, VASP's r²SCAN barrier on the same structures differed by 0.01 eV on average (0.9%).", "notes": ["In HSE06, HISS and r²SCAN the start has a hole in the stack's own bands, or on atoms further from the site. Its energy then may depend on this thin cell, so no barrier or reaction energy uses it."], "conventions": "The reaction energy is the end's less the start's. Each is this route's own local minimum, with the reactants or the products side by side, and their lowest form can lie well under it. Atoms keep their numbers in the clean stack, but for added ones and the site's own H, which follow those, and z runs across the layers. Each near atom is given in one periodic image, so a bond may cross the cell's edge. An IAO charge is an atom's charge in our DFT code's intrinsic atomic orbitals. This thin cell's gap is wider than the bulk's, so it can hold a carrier on atoms that it would leave in a thick layer.", "bonds_in_HSE06": {"broken": ["Si92–Si100", "Si103–H256"], "formed": ["Si92–H256", "Si100–H256"]}, "reverse_barrier_eV": {"HSE06": 0.73, "HISS": 0.84, "r²SCAN": 0.73}, "eV over the neutral passivated site alone and a hole at the valence edge of Si": {"top": {"HSE06": 2.21, "HISS": 2.23, "r²SCAN": 2.33}, "end": {"HSE06": 1.48, "HISS": 1.39, "r²SCAN": 1.6}}, "paths": {"HSE06": {"distance_along_it_angstrom": [0.0, 0.71, 1.61, 2.32, 3.03, 3.8, 4.46], "uncorrected_energy_eV": [0.0, 0.22, 1.34, 2.0, 1.6, 1.36, 1.26], "lengths_angstrom": {"Si92–Si100": [2.33, 2.34, 2.34, 2.52, 2.92, 3.11, 3.03], "Si92–H256": [3.09, 2.78, 1.98, 1.55, 1.52, 1.53, 1.55], "Si100–H256": [3.77, 3.18, 2.54, 1.93, 1.61, 1.6, 1.63], "Si103–H256": [1.47, 1.47, 1.52, 2.02, 2.64, 3.14, 3.38]}}, "r²SCAN": {"distance_along_it_angstrom": [0.0, 0.72, 1.5, 2.3, 3.08, 3.77, 4.42], "uncorrected_energy_eV": [0.0, 0.23, 1.35, 2.08, 1.69, 1.45, 1.35], "lengths_angstrom": {"Si92–Si100": [2.33, 2.34, 2.34, 2.53, 2.96, 3.12, 3.03], "Si92–H256": [3.08, 2.76, 2.06, 1.55, 1.52, 1.53, 1.56], "Si100–H256": [3.74, 3.14, 2.59, 1.92, 1.61, 1.6, 1.63], "Si103–H256": [1.47, 1.48, 1.51, 2.05, 2.71, 3.14, 3.38]}}}, "hydrogen's_vibrations_in_r²SCAN": {"moving_atoms_with_all_others_held": ["H256"], "harmonic_modes_per_cm": {"start": [623, 779, 2229], "top": ["647i", 650, 1835], "end": [649, 918, 2031]}, "zero_point_energy_to_add_eV": {"barrier": {"H": -0.071, "D": -0.05}, "reverse_barrier": {"H": -0.069, "D": -0.049}, "reaction_energy": {"H": -0.002, "D": -0.001}}}, "rates": {"about": "Estimates as (kT/h) exp(−barrier/kT), with any zero-point term above, and with no entropy or tunnelling. They are for atoms that already lie as at that end, so the supply of a reactant isn't in them. A barrier under 0.15 eV has none, nor has a path with no top between its ends, or an end that is held or that lies over a dip. The isotope ratio is from the harmonic partition functions of the modes above. An error of 0.1 eV is a factor of 18 at 125 °C, and of 6 at 400 °C.", "reverse at 125 °C": {"log10_per_second": {"HSE06": 4.6, "HISS": 3.2, "r²SCAN": 4.6}, "spread_in_decades": 1.4, "rate_over_that_with_D_for_every_moving_H": 1.9}, "reverse at 400 °C": {"log10_per_second": {"HSE06": 8.2, "HISS": 7.4, "r²SCAN": 8.2}, "spread_in_decades": 0.8, "rate_over_that_with_D_for_every_moving_H": 1.6}}, "electrons_in_HSE06": {"gap of Si, eV": 1.13, "start": {"iao_charges": {"H256": -0.08, "Si103": 0.68, "Si92": -0.15, "Si100": 1.11}, "hirshfeld_spins": {"Si74": 0.02, "Si100": 0.02, "Si92": 0.02, "Si84": 0.02}}, "top": {"iao_charges": {"H256": 0.04, "Si103": 0.61, "Si92": -0.03, "Si100": 1.17}, "hirshfeld_spins": {"Si103": 0.5, "Si92": 0.09}, "localised orbitals over the valence edge of Si": [{"eV": -0.5, "spin": "up", "filling": 1.0, "largest_shares": {"Si103": 0.27, "Si92": 0.06, "Si93": 0.06, "H256": 0.04}}, {"eV": 0.91, "spin": "down", "filling": 0.0, "largest_shares": {"Si103": 0.13, "Si92": 0.09, "Si100": 0.07, "H256": 0.07}}]}, "end": {"iao_charges": {"H256": -0.17, "Si103": 0.57, "Si92": 0.17, "Si100": 1.3}, "hirshfeld_spins": {"Si103": 0.52, "Si92": 0.09}, "localised orbitals over the valence edge of Si": [{"eV": -0.52, "spin": "up", "filling": 1.0, "largest_shares": {"Si103": 0.33, "Si92": 0.09, "Si93": 0.05}}, {"eV": 1.02, "spin": "down", "filling": 0.0, "largest_shares": {"Si103": 0.25, "Si92": 0.12, "Si93": 0.05}}]}}, "ends_in_HSE06": {"start": [{"atom": "H256", "bonds_angstrom": {"Si103": 1.473}}, {"atom": "Si103", "bonds_angstrom": {"H256": 1.473, "O106": 1.655, "Si92": 2.334, "Si93": 2.341}, "bond_angles_degrees": [106.4, 106.6, 108.5, 110.3, 111.3, 113.7]}, {"atom": "Si92", "bonds_angstrom": {"Si87": 2.307, "Si84": 2.327, "Si100": 2.331, "Si103": 2.334}, "bond_angles_degrees": [101.2, 104.8, 107.3, 110.3, 114.8, 118.2]}, {"atom": "Si100", "bonds_angstrom": {"O111": 1.598, "O105": 1.65, "Si92": 2.331, "Si91": 2.345}, "bond_angles_degrees": [104.2, 104.6, 105.2, 110.5, 113.8, 117.9]}], "end": [{"atom": "H256", "bonds_angstrom": {"Si92": 1.555, "Si100": 1.633}, "bond_angles_degrees": [143.6]}, {"atom": "Si103", "bonds_angstrom": {"O106": 1.646, "Si92": 2.324, "Si93": 2.34}, "bond_angles_degrees": [102.8, 106.4, 113.9]}, {"atom": "Si92", "bonds_angstrom": {"H256": 1.555, "Si87": 2.315, "Si103": 2.324, "Si84": 2.33}, "bond_angles_degrees": [93.3, 94.4, 105.0, 119.8, 120.1, 121.8]}, {"atom": "Si100", "bonds_angstrom": {"O111": 1.58, "O105": 1.616, "H256": 1.633, "Si91": 2.302}, "bond_angles_degrees": [85.5, 97.0, 98.1, 112.8, 116.4, 129.8]}]}, "near_atoms_in_HSE06_angstrom": {"start": {"H256": [0.88, -1.49, 1.08], "Si92": [0.11, 0.12, -1.45], "Si100": [-1.38, 1.3, -0.09], "Si103": [1.64, -0.94, -0.05], "O111": [-0.46, 1.86, 1.09], "O105": [-2.48, 0.18, 0.41], "O106": [2.8, 0.08, 0.55], "Al137": [-0.31, 1.41, 2.76], "O225": [1.38, 0.76, 2.91], "Si84": [-1.24, -1.32, -2.68], "Si87": [1.47, 1.59, -2.59], "Si99": [-3.53, -1.04, 0.06], "O248": [-1.81, 0.63, 3.29], "O233": [1.34, -2.13, 3.12], "O238": [-1.57, -2.18, 2.92], "Al170": [2.2, -0.7, 3.37], "Si91": [-2.62, 2.83, -1.35], "Si93": [2.78, -2.65, -1.17], "Si104": [3.93, 1.27, 0.33], "Al219": [-0.16, -2.42, 3.9], "Si75": [-2.68, 0.09, -3.93], "Si79": [2.85, 0.12, -3.86], "O216": [-2.57, 3.19, 2.58], "Si83": [-4.07, 1.43, -2.54], "Si88": [4.22, -1.27, -2.47], "Si82": [-1.2, 4.16, -2.64]}, "top, those over 0.1 Å from the start": {"H256": [0.0, 0.0, 0.0], "Si92": [0.16, 0.02, -1.54], "Si103": [1.74, -1.03, -0.01], "O233": [1.26, -2.06, 2.99]}, "end, those over 0.1 Å from the start": {"H256": [-0.87, 0.99, -1.11], "Si92": [0.24, -0.01, -1.54], "Si100": [-1.71, 1.55, 0.17], "Si103": [1.64, -0.94, 0.06], "O105": [-2.56, 0.21, 0.49], "O233": [1.28, -2.07, 2.99], "Si91": [-2.75, 2.94, -1.34]}}, "other_routes_in_r²SCAN": ["Its top lies 0.07 eV over the given one's.", "Its top lies 0.08 eV over the given one's."], "run_times": ["r²SCAN relaxation in our DFT code (255 atoms): 63 s on 16 vCPUs (AMD EPYC).", "r²SCAN single point with a search for lower states in our DFT code, 4 runs (255 atoms): 123 to 253 s each on 16 vCPUs (AMD EPYC, Intel Xeon, Intel Xeon 6975P-C).", "sketches of the reaction's routes from a model of springs: 4 s on 2 vCPUs (Intel Xeon).", "searches for saddles and their ends with a learned potential, and not DFT (255 atoms): 36 s on one shared H100.", "r²SCAN single point in our DFT code, 4 runs (255 atoms): 80 to 162 s each on 16 vCPUs (AMD EPYC, Intel Xeon).", "r²SCAN relaxation of a reaction's end in our DFT code, 8 runs (255 atoms): 160 to 769 s each on 16 vCPUs (AMD EPYC, Intel Xeon, Intel Xeon 6975P-C).", "r²SCAN elastic band in our DFT code, 3 runs (255 atoms): 3,715 to 4,471 s each on 16 vCPUs (Intel Xeon).", "HSE06 relaxation in our DFT code (255 atoms): 289 s on 16 vCPUs (AMD EPYC).", "HSE06 single point with a search for lower states in our DFT code, 4 runs (255 atoms): 433 to 826 s each on 32 vCPUs (AMD EPYC, Intel Xeon).", "HSE06 relaxation of a reaction's end in our DFT code, 2 runs (255 atoms): 400 to 891 s each on 16 vCPUs (AMD EPYC, Intel Xeon).", "HSE06 elastic band in our DFT code (255 atoms): 6,421 s on 32 vCPUs (AMD EPYC).", "HISS single point with a search for lower states in our DFT code, 4 runs (255 atoms): 512 to 1,007 s each on 32 vCPUs (AMD EPYC, Intel Xeon).", "r²SCAN displacements of hydrogen in our DFT code, 3 runs (255 atoms): 233 to 624 s each on 16 vCPUs (AMD EPYC, Intel Xeon)."]}